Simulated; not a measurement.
{"formula": "Sc6Ni2Ga", "space_group": "Immm", "property": "optical response and colour of a metal", "method": {"name": "r²SCAN", "program": "dft", "known_error": "In our tests on 21 metals, its reflectance near 633 nm missed the measured one by 4 percentage points in the median, but by 19 to 28 in copper, TiN and AuAl₂, and in an earlier test by 38 in VN."}, "notes": ["The spectrum is that of independent particles, without local fields or spin–orbit coupling. The free electrons' damping isn't calculated, but taken as 0.1 eV. The transitions between bands are smeared by 0.1 eV, and their lifetimes, which would smooth peaks and dips, are left out.", "A reflectance is a flat surface's at normal incidence, and the colour is that of its mirror reflection in daylight. They and ε are means over polarisations. The film is free-standing and has that mean ε, and the sunlight is AM1.5G. The sphere is far smaller than the wavelength, and a value for a range is a mean over photon energy.", "The lowest plasmon is taken as the first energy at which ε₁ rises through zero with an ε₂ under 2, or under 5 if that zero is sharp. The strongest peak of energy loss can lie far higher. Over 8 eV ε₁ often grazes zero, so the plasmon can be many eV wide, and another zero could have counted. Its energy hasn't been tested against measurement."], "values": {"unscreened_plasma_energy_of_free_electrons_eV": 1.57, "least_unscreened_plasma_energy_over_polarisations_eV": 1.39, "polarisation_of_plasmon_and_onset": "along a", "lowest_plasmon_eV": 13.73, "interband_onset_eV": null, "reflectance_percent": {"450 nm": 48, "550 nm": 54, "633 nm": 55, "650 nm": 56}, "permittivity_at_633_nm": {"ε1": -2.7, "ε2": 18}, "interband_ε2": {"0.5 eV": 56, "0.75 eV": 41, "1 eV": 40, "1.25 eV": 34, "1.5 eV": 28, "2 eV": 18, "3 eV": 12, "5 eV": 6.9}, "plasmonic_quality_−ε1/ε2_at_633_nm": 0.15, "colour_CIELAB": {"L*": 78, "a*": 0, "b*": 5, "C*": 5}, "sunlight_absorbed_by_an_opaque_piece_percent": 43, "daylight_through_a_10_nm_film_percent": 27, "width_of_hyperbolic_range_eV": 0.0, "absorption_of_a_small_sphere_in_water_um2_per_um3": {"400 to 700 nm": 18, "700 to 1350 nm": 4.9}, "mean_interband_ε2_from_800_to_2500_nm": 39}, "structure": {"cell": {"a": 8.741, "b": 8.801, "c": 9.174}, "sites": [["Sc", "8l", 0, 0.2975, 0.2354], ["Sc", "8m", 0.2023, 0, 0.1741], ["Sc", "8n", 0.2825, 0.3171, 0], ["Ni", "4g", 0, 0.1479, 0], ["Ni", "4i", 0, 0, 0.373], ["Ga", "2b", 0, 0.5, 0.5], ["Ga", "2d", 0.5, 0, 0.5]], "relaxed_in": "r²SCAN", "starting_structure": "a calculated one from the Alexandria database"}, "ground_state": {"method": "r²SCAN", "program": "dft", "energy_above_hull_meV_per_atom": 3, "magnetic_order": "none"}, "notes_on_the_results": {"notes": ["The free electrons' plasma energy is 1.57 eV (1.9 along a, 1.4 along b and 1.4 along c). The plasmon is given for light polarised along a, where the crystal conducts best. That polarisation's ε₁ first rises through zero at 0.69 eV, but with an ε₂ of 35 that is too damped to count as a plasmon. The lowest zero that is sharp, or has little loss, is the plasmon at 13.73 eV.", "For light polarised along a, the ε₂ of the transitions between bands is already over 1 at 0.3 eV, the lowest energy that is looked at, so no onset is given. A clear window, in which it stays under 1 just above the plasmon, is looked for only where the plasmon lies under 5 eV.", "At 633 nm, by axis, ε is −1.5 + 16i along a, −0.12 + 17i along b and −6.5 + 22i along c. Depending on the polarisation, it reflects 52% along a, 51% along b and 61% along c, a contrast of 10 points.", "The absorption of a small sphere of it in water has no strong, clear peak between 0.5 and 5 eV, but rises to 70 μm² per μm³ by 5 eV. The sphere's plasmon needs ε₁ near −3.5 and a small ε₂.", "From 2.19 eV to 3.25 eV, ε₁ is negative for one polarisation and positive for another, and that is the widest of several such stretches. But to count as hyperbolic it has to be larger in size than ε₂ in both, and no such range is 0.05 eV wide. Within that stretch it comes nearest at 2.76 eV, where ε is 1.6 + 12i along a, −1.9 + 13i along b and −3.0 + 12i along c."]}, "run_times": {"this_property": ["r²SCAN single point with independent-particle optics (18 atoms, 192 k-points, 48-point k-mesh for the optics, 298 bands, k·p interpolation between the k-points): 77 s on 16 vCPUs (AMD EPYC)."]}}